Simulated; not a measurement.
{"molecule": "C2F5I", "what": "The cross section and rate for the ionisation of pentafluoroiodoethane by electrons, with its polarisability, in the gas", "formula": "C2F5I", "smiles": "FC(F)(F)C(F)(F)I", "about": "Each species is calculated as one molecule in vacuum, in its lowest form found. Molecules are chosen to fill series, and some have never been made.", "series": ["The ions of the pentafluoroethyl compounds C2F5X, in the gas", "The ions of fluoroalkyl iodides, in the gas"], "method": {"structure": "The lowest form found of the neutral, a singlet, from starts that the learned potential OrbMol-v2 proposed. It was relaxed in ωB97X-D3(BJ), in PySCF.", "cross_section": "The binary-encounter-Bethe (BEB) model of Kim and Rudd (Phys. Rev. A 50, 3954), a formula with no fitted constant, on the binding and kinetic energies of Hartree–Fock orbitals from PySCF 2.15.1. Those are in def2-TZVP. The level with the largest share (92%) of the orbital that ωB97X-D3(BJ)'s ion lacks is moved to ωB97M-V's vertical ionisation energy, as is any that lies above that, and the others keep Hartree–Fock's energies, which are often too deep. The rates depend strongly on those levels, so they're rougher than the peak. It's the total over all the ions that a collision gives, but leaves out excitation followed by autoionisation. Orbitals of like energies are listed together. Atoms beyond Ne have that basis uncontracted, and SBKJC core potentials, after Huo and Kim (Chem. Phys. Lett. 319, 576). Ionisation from those cores is left out.", "on_G₀W₀'s_levels": "The same sum, on ωB97X-D3(BJ)'s orbitals in that basis, with their binding energies from PySCF's G₀W₀ (density-fitted, by analytic continuation), and with no level moved. Each estimates a band of the photoelectron spectrum, without spin–orbit coupling, though beyond about 20 eV a real band often breaks up into satellites. Levels that DFT puts deeper than 40 eV only keep DFT's energies, and are marked so. A level's make-up is Löwdin's, in the free atoms' orbitals.", "dipole_and_polarisability": "ωB97M-V without its VV10 term, in PySCF, with all electrons in x2c-TZVPPall and diffuse functions. The polarisability is the electronic part alone, from the dipole in small static fields."}, "checks_against_measurements": ["On 13 measured peak cross sections of main-group molecules (etchants, CO2 and halides of Si, Ga, Ge and Sn), BEB on Hartree–Fock's levels is off by a mean of 1.54 Å² (20.6%), and it misses the limits that were set beforehand (20% in values, 50% in their differences, and 85% of those with the right sign). Its mean signed error is -9.8%, and its largest is 3.71 Å². Its differences between related molecules are 38% off, and 10 of the 11 that are clearly not zero have the right sign. On those 13, BEB on G₀W₀'s levels is off by 22.7%, and misses the limits too. On 7 more (alcohols, oxides of nitrogen and C2H2), which are too few to judge, the two are off by 12.5% and 20.6%, or 16.1% and 19.5% with a rough value for SiMe4.", "The rates, and the cross sections away from the peak, aren't checked.", "On 240 measured photoelectron bands up to 20 eV, of 50 small closed-shell molecules with no metal (matched in order), G₀W₀ is off by a mean of 0.24 eV (1.6%) and at most 1.0 eV, which passes the limit of 3% that was set beforehand. On 58 measured first bands of closed shells, many with heavy atoms, G₀W₀ is off by a mean of 0.15 eV (1.3%) and at most 0.5 eV, which passes the limit of 3% that was set beforehand. Radicals' aren't checked.", "On 16 measured polarisabilities (of hydrides, halides, three metallocenes and OsO4), ωB97M-V is off by a mean of 0.31 Å³ (3.6%), which passes the limit of 6% that was set beforehand, as do its trends. It had no case like this one, so this counts as unchecked."], "vertical_ionisation_energy_eV": {"ωB97M-V": 10.39, "PBE0-D3(BJ)": 10.37, "r²SCAN-D4": 10.31, "B2GP-PLYP-D3(BJ)": 10.41, "CCSD(T)": 10.47}, "Hartree–Fock_orbitals_[binding_eV,kinetic_eV,electrons]": [[11.1, 15.2, 4, "moved to the ionisation energy"], [13.8, 46.0, 2], [17.0, 75.7, 2], [18.5, 94.4, 4], [18.9, 91.1, 4], [19.8, 86.6, 4], [20.2, 85.0, 4], [21.2, 66.4, 2], [22.1, 78.4, 2], [23.3, 74.0, 4], [23.8, 68.0, 2], [25.1, 50.0, 2], [26.7, 54.9, 2], [29.7, 61.3, 2], [45.3, 105.1, 6], [46.8, 95.9, 2], [48.1, 90.1, 2], [313.6, 436.4, 4], [717.5, 1013.4, 10]], "BEB_cross_section_Å²": {"12 eV": 0.568, "15 eV": 1.62, "20 eV": 3.18, "30 eV": 6.44, "50 eV": 9.9, "70 eV": 11.2, "100 eV": 11.5, "200 eV": 10.0, "500 eV": 6.43, "1000 eV": 4.05}, "its_peak": {"eV": 96, "Å²": 11.5}, "BEB_rate_coefficient_for_Maxwellian_electrons_m³_per_s": {"kT = 2 eV": {"value": 2.6e-16, "with_the_methods'_highest_and_lowest_ionisation_energies": [2.5e-16, 2.8e-16]}, "kT = 3 eV": {"value": 2e-15, "with_the_methods'_highest_and_lowest_ionisation_energies": [2e-15, 2.1e-15]}, "kT = 5 eV": {"value": 1.3e-14, "with_the_methods'_highest_and_lowest_ionisation_energies": [1.2e-14, 1.3e-14]}, "kT = 10 eV": {"value": 6.7e-14, "with_the_methods'_highest_and_lowest_ionisation_energies": [6.6e-14, 6.8e-14]}}, "on_G₀W₀'s_levels": {"G₀W₀_levels_[binding_eV,kinetic_eV,electrons,make-up]": [[10.8, 16.7, 4, "96% I 5p"], [12.8, 57.3, 2, "41% F 2p, 32% I 5p"], [15.2, 78.0, 2, "72% F 2p"], [16.0, 96.3, 4, "100% F 2p"], [16.5, 91.4, 4, "98% F 2p"], [16.9, 88.0, 2, "99% F 2p"], [17.6, 85.1, 6, "97% F 2p"], [18.6, 61.4, 2, "64% F 2p"], [20.0, 81.0, 2, "78% F 2p"], [21.1, 75.9, 4, "71% F 2p"], [21.3, 67.0, 2, "62% F 2p, 30% C 2p"], [22.7, 70.2, 2, "54% F 2p"], [23.6, 40.2, 2, "45% I 5s, 21% F 2p"], [26.0, 57.8, 2, "28% C 2s, 21% C 2p"], [38.9, 105.5, 6, "81% F 2s"], [40.4, 94.8, 2, "72% F 2s"], [40.5, 88.1, 2, "67% F 2s, 23% C 2s", "DFT's"], [286.9, 435.9, 4, "100% C 1s", "DFT's"], [675.5, 1012.8, 10, "100% F 1s", "DFT's"]], "BEB_cross_section_Å²": {"12 eV": 0.381, "15 eV": 1.39, "20 eV": 3.41, "30 eV": 7.35, "50 eV": 11.3, "70 eV": 12.7, "100 eV": 13.1, "200 eV": 11.4, "500 eV": 7.24, "1000 eV": 4.55}, "its_peak": {"eV": 95, "Å²": 13.1}, "BEB_rate_coefficient_for_Maxwellian_electrons_m³_per_s": {"kT = 2 eV": 2.1e-16, "kT = 3 eV": 1.9e-15, "kT = 5 eV": 1.3e-14, "kT = 10 eV": 7.4e-14}, "agreement": "Its first level, at 10.76 eV, is within 1% of ωB97M-V's vertical ionisation energy without its spin–orbit shift. Its peak is 13% above that on Hartree–Fock's levels, and its rate at kT = 3 eV is 9% below theirs."}, "in_ωB97M-V": {"dipole_moment_D": 1.1, "mean_polarisability_Å³": 9.48}, "atoms_in_ωB97X-D3(BJ)_Å": "F 0.000 0.000 0.000; C 0.310 -0.661 1.114; F 0.033 0.106 2.167; F -0.440 -1.763 1.179; C 1.810 -1.059 1.111; F 2.064 -1.738 2.239; F 2.023 -1.876 0.068; I 3.085 0.639 0.980", "run_times": ["ωB97X-D3(BJ) relaxations of a neutral species, with its vibrations, and its single points in four functionals and with spin–orbit coupling, and its ions at that structure, its Hartree–Fock orbitals and its dipole in small fields, in PySCF (8 atoms): 619 s on 8 vCPUs (AMD EPYC).", "ωB97X-D3(BJ) single points of a neutral and its cation, with the neutral's Hartree–Fock orbitals and G0W0 levels, in PySCF (8 atoms): 56 s on 8 vCPUs (AMD EPYC)."]}